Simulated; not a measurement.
{"formula": "MnInF6", "space_group": "P-1", "property": "effective masses", "method": {"name": "r²SCAN+U without spin–orbit coupling or phonons, as the bare bands' conductivity masses, averaged over each edge's carriers at 300 K", "program": "The DFT code and BoltzTraP2 26.3.1"}, "notes": ["A carrier's mass is the harmonic mean over directions.", "The distance to the next band is the least at one k-point, among the states within 0.1 eV of the edge.", "A density-of-states mass is that of one band with both spins which would hold as many carriers.", "Spin–orbit coupling on its heavy atoms can change the masses markedly.", "The moments are held in their order, which a real crystal may have lost at 300 K. Another order, even of nearly the same energy, can halve or double a heavy mass.", "These masses can depend strongly on the U, and with the same U two codes differed by a quarter in one of our tests. Real carriers in such a crystal may hop as small polarons, which are left out.", "Coordinates of k are in the reciprocal axes of the conventional cell.", "The remaining notes are on the crystal's structure and ground state.", "In our tests on five chlorides and bromides, the gap in r²SCAN with a U was up to 1.5 eV too narrow. We have tested no fluoride, whose gap may be several eV too narrow.", "r²SCAN+U can choose the wrong magnetic order, or give one to a crystal that really has none."], "caution": "Some of these results are doubtful; see the notes after them.", "structure": {"cell": {"a": 5.09, "b": 5.116, "c": 5.484, "alpha": 89.82, "beta": 62.59, "gamma": 61.94}, "sites": [["Mn", "1a", 0, 0, 0], ["In", "1g", 0, 0.5, 0.5], ["F", "2i", 0.124, 0.1084, 0.2374], ["F", "2i", 0.1342, 0.2331, 0.7654], ["F", "2i", 0.5004, 0.3835, 0.251]], "relaxed_in": "r²SCAN+U (U = 1.7 eV on Mn)", "starting_structure": "a calculated one from the Alexandria database"}, "values": {"electron_mass_mₑ": 5.2, "electron_masses_by_direction_mₑ": {"at 2° from c": 2.9, "at 3° from b": 5.5, "at 3° from the normal to the bc plane": 21}, "electron_density_of_states_mass_mₑ": 4.9, "effective_density_of_conduction_states_at_300_K_per_cm3": 2.8e+20, "conduction_bottom_at": "near k = (0.24, 0.47, 0.5)", "distance_to_the_next_conduction_band_of_its_spin_eV": 3.88, "distance_to_the_conduction_bottom_of_the_other_spin_eV": 2.03, "hole_mass_mₑ": 2.6, "hole_masses_by_direction_mₑ": {"at 15° from the normal to the bc plane": 1.4, "at 9° from [01−1]": 4.4, "at 6° from [111]": 5.0}, "hole_density_of_states_mass_mₑ": 1.8, "effective_density_of_valence_states_at_300_K_per_cm3": 6.2e+19, "valence_top_at": "Γ", "distance_to_the_next_valence_band_of_its_spin_eV": 1.83, "distance_to_the_valence_top_of_the_other_spin_eV": 2.15}, "ground_state": {"method": "r²SCAN+U", "program": "dft", "energy_above_hull_meV_per_atom": 20, "magnetic_order": "ferromagnetic", "kind_of_order_is_decided_in_this_method": false}, "notes_on_the_results": {"notes": ["The gap of these bands, 1.45 eV, is well under HSE06's, 3.20, but HSE06 can overstate the gaps of such compounds, so either may be the nearer.", "The remaining notes are on the crystal's structure and ground state.", "The magnetic order is undecided, since the lowest states are too close to rank with confidence.", "The gap depends on the order: in r²SCAN+U and on the same k-points, another state, with opposed spins and no net moment, has a gap that is 0.25 eV wider."], "on_the_method": {"known_error": "We have no test on magnets or on bands as narrow as its electrons', whose masses depend strongly on the functional and the U, and whose real carriers often hop as small polarons."}}, "run_times": {"this_property": ["r²SCAN+U single point with band energies, 6 runs (8 atoms, 384 k-points, spin-polarised): from 8 s (bands at 1 k-point) to 23 s (bands at 320 k-points) on 16 vCPUs (AMD EPYC), summing to 91 s.", "BoltzTraP2, band interpolation and Boltzmann transport (8 atoms, 2 bands, 645 irreducible k-points): 18 s on 4 vCPUs (AMD EPYC).", "Together these used 25 vCPU-minutes."]}}